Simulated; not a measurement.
{"formula": "BiFeOTe2", "space_group": "P1", "property": "surface energy and work function", "of": {"face": "(0 1 0)", "terminations": ["Te, with Te at 1.00 Å and 2 Fe at 1.67 Å beneath it as cut", "O, with 2 Bi at 1.02 Å beneath it as cut"]}, "method": {"name": "r²SCAN on a slab", "program": "dft", "known_error": "In our r²SCAN tests on four faces of Fe and Ni, work functions were 0.25 to 1.0 eV too low, and Fe's mean surface energy matched measurement; other magnets' are untested."}, "notes": ["The slab was started in the crystal's magnetic order, and no other was tried at the face.", "The surface stress is rough: in our test on one face of a metal, it went from 0.8 to 1.9 N/m with the mesh and the thickness.", "The moments are sizes, for each element's outermost atoms, however deep those lie. Each is within a sphere whose radius is about 0.4 of its atom's shortest bond, so a change in that bond at the face changes the value by that alone.", "The cut breaks 5.1 Bi–Te (3.00 to 3.16 Å), 2.5 Fe–O (1.95 Å) and 2.5 Te–Te (3.16 Å) bonds per nm², besides 5.1 Bi–Te (3.45 to 3.63 Å) contacts, for the two new faces together.", "The slab's two sides differ, so its energy and stress are their means, and any pair of numbers is in the order of the terminations.", "The slab is bare and stoichiometric. A learned potential (PET-OMat) chose its cut and starting positions, from which r²SCAN relaxed it, with its middle held. A reconstruction may have been missed, and no other thickness was tried.", "The values leave out spin–orbit coupling.", "The remaining notes are on the crystal's structure and ground state.", "r²SCAN can give a metal moments that are too large, or that the real one lacks, and can choose the wrong order."], "values": {"mean_surface_energy_J_per_m2": 0.4, "work_function_eV": [4.93, 3.97], "mean_tensile_surface_stress_averaged_over_directions_N_per_m": 0.4, "outer_atoms_move_out_from_slab_middle_A": [{"Te": -0.12}, {"O": -0.29}], "moment_within_spheres_of_topmost_atoms_μB": [{"Fe": 3.1}, {"Fe": 3.19}], "their_moment_within_spheres_in_the_crystal_μB": [{"Fe": 3.1}, {"Fe": 3.1}]}, "structure": {"cell": {"a": 4.001, "b": 6.114, "c": 9.897, "alpha": 90.23, "beta": 90.04, "gamma": 106.41}, "sites": [["Bi", "1a", 0, 0, 0], ["Bi", "1a", 0.3997, 0.0055, 0.3227], ["Fe", "1a", 0.2135, 0.5037, 0.1602], ["Fe", "1a", 0.7047, 0.5032, 0.663], ["O", "1a", 0.0559, 0.1792, 0.1994], ["O", "1a", 0.3499, 0.8292, 0.122], ["Te", "1a", 0.1016, 0.2195, 0.608], ["Te", "1a", 0.3033, 0.7884, 0.7162], ["Te", "1a", 0.6359, 0.3912, 0.9458], ["Te", "1a", 0.7625, 0.6172, 0.3767]], "relaxed_in": "r²SCAN", "starting_structure": "a calculated one, made by putting other elements into a structure from the Materials Project or the Crystallography Open Database and relaxing it with the learned potential PET-OMat", "slab": {"atoms": 40, "thickness_A": 11.7, "surface_cell": {"a": 8.0, "b": 9.9, "gamma": 90.0}}}, "ground_state": {"method": "r²SCAN", "program": "dft", "energy_above_hull_meV_per_atom": 271, "magnetic_order": "antiferromagnetic"}, "notes_on_the_results": {"notes": ["Another cut of this face gives 0.37 J/m², as the mean of its two sides.", "The remaining notes are on the crystal's structure and ground state.", "The crystal's relaxation began in space group C2/m with 10 atoms in the primitive cell, and didn't keep that symmetry."]}, "run_times": {"this_property": ["The learned potential PET-OMat, first guess at the structure, which DFT may not use (20 atoms): 17 s on 4 vCPUs (Intel Xeon).", "The learned potential PET-OMat, screening and relaxations of candidate slabs, 4 runs: from 75 s (at most 96 atoms, 1 face) to 4.4 min (at most 96 atoms, 13 faces) on 16 vCPUs (AMD EPYC), summing to 9.6 min.", "r²SCAN relaxation in a fixed cell, 6 runs (spin-polarised, cell with vacuum): from 3.6 min (40 atoms, 30 k-points, 9 steps) to 15 min (60 atoms, 20 k-points, 15 steps) on 16 vCPUs (AMD EPYC), summing to 55 min.", "r²SCAN single point, 9 runs (spin-polarised): from 3.1 min (40 atoms, 63 k-points, cell with vacuum) to 8.1 min (40 atoms, 42 k-points, cell with vacuum) on 16 vCPUs (AMD EPYC), summing to 49 min.", "Together these used 30 vCPU-hours.", "These runs were for 6 cuts of its faces together."]}}